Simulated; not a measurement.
{"formula": "Sc3AlO", "space_group": "Pm-3m", "property": "surface energy and work function", "of": {"face": "(1 1 0)", "terminations": ["ScAlO, with 2 Sc at 1.54 Å beneath it as cut", "2 Sc, with ScAlO at 1.55 Å beneath it as cut"]}, "method": {"name": "r²SCAN on a slab", "program": "dft", "known_error": "In our r²SCAN tests, work functions were 0.2 eV too low on average and up to 0.7 (37 faces of 16 crystals), and five elements' mean surface energies within 21% of measurement; compounds' are untested."}, "notes": ["The surface stress is rough: in our test on one face of a metal, it went from 0.8 to 1.9 N/m with the mesh and the thickness.", "The cut breaks 22.2 Sc–Al (3.09 Å), 22.2 Sc–Sc (3.09 Å) and 7.4 Sc–O (2.19 Å) bonds per nm², for the two new faces together.", "The slab's two sides differ, so its energy and stress are their means, and any pair of numbers is in the order of the terminations.", "The slab is bare and stoichiometric. A learned potential (PET-OMat) chose its cut and starting positions, from which r²SCAN relaxed it, with its middle held. A reconstruction may have been missed, and no other thickness was tried."], "values": {"mean_surface_energy_J_per_m2": 1.66, "work_function_eV": [3.19, 3.01], "mean_tensile_surface_stress_averaged_over_directions_N_per_m": 1.6, "outer_atoms_move_out_from_slab_middle_A": [{"Al": -0.17, "Sc": 0.14, "O": -0.11}, {"Sc": 0.03}]}, "structure": {"cell": {"a": 4.371}, "sites": [["Sc", "3c", 0, 0.5, 0.5], ["Al", "1a", 0, 0, 0], ["O", "1b", 0.5, 0.5, 0.5]], "relaxed_in": "r²SCAN", "starting_structure": "a calculated one, made by putting other elements into a structure from the Materials Project or the Crystallography Open Database and relaxing it with the learned potential PET-OMat", "slab": {"atoms": 25, "thickness_A": 15.5, "surface_cell": {"a": 4.37, "b": 6.18, "gamma": 90.0}}}, "ground_state": {"method": "r²SCAN", "program": "dft", "energy_above_hull_meV_per_atom": 0, "magnetic_order": "none"}, "notes_on_the_results": {"notes": ["Another cut of this face gives 1.65 J/m²."]}, "run_times": {"this_property": ["The learned potential PET-OMat, first guess at the structure, which DFT may not use (5 atoms): 6 s on 4 vCPUs (Intel Xeon).", "The learned potential PET-OMat, screening and relaxations of candidate slabs, 3 runs (at most 112 atoms): from 36 s (1 face) to 1.9 min (7 faces) on 16 vCPUs (AMD EPYC), summing to 3.3 min.", "r²SCAN relaxation in a fixed cell, 5 runs (cell with vacuum): from 20 s (20 atoms, 81 k-points, 4 steps) to 99 s (60 atoms, 24 k-points, 5 steps) on 16 vCPUs (AMD EPYC), summing to 3.6 min.", "r²SCAN single point, 6 runs: from 15 s (20 atoms, 169 k-points, cell with vacuum) to 77 s (60 atoms, 54 k-points, cell with vacuum) on 16 vCPUs, summing to 3.8 min.", "r²SCAN single point, 3 runs (5 atoms): from 10 s (2,535 k-points) to 25 s (2,457 k-points) on 4 vCPUs (AMD EPYC), summing to 58 s.", "Together these used 2.9 vCPU-hours.", "These runs were for 5 cuts of its faces together."]}}